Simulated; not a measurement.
{"formula": "BaCaTe2", "space_group": "R-3m", "property": "relaxed structure and formation energy", "method": {"name": "r²SCAN+rVV10", "program": "dft", "known_error": "On compounds with a large volume per atom in our tests, it missed measured formation enthalpies by 0.06 eV per atom and volumes by 1.7% on average. Its competing phases and elements may have used any of our builds. Put on one zero, their energies agreed within 0.13 meV per atom in nine of ten, but about one magnetic run in fifty ended in another state."}, "notes": ["A learned potential took the relaxation's first steps, and DFT finished it. No distortion of lower symmetry was looked for, except any that an order of spins or orbitals brings, so the crystal may be unstable against one.", "The values with spin–orbit coupling rest on a further run, with no atom moved. All the others leave it out.", "The hull is built from a list of measured and predicted phases of these elements, in the same method. Most of those were relaxed by a learned potential and then loosely by DFT, which in a few left the potential's cell as it was.", "The formation energy is relative to bcc Ba, fcc Ca and trigonal Te.", "Our list of phases has no other structure of this formula, so none was compared.", "The gap in r²SCAN+rVV10 is typically 20 to 30% too narrow, by our tests.", "With spin–orbit coupling a gap in r²SCAN+rVV10 is usually too narrow, so it needn't be nearer the real one than the gap without."], "values": {"formation_energy_eV_per_atom": -1.995, "energy_above_hull_meV_per_atom": 25, "cohesive_energy_eV_per_atom": 4.36, "band_gap_eV": 1.77, "gap_is_direct": false, "least_direct_gap_eV": 2.49, "density_g_per_cm3": 4.82, "volume_Å3_per_atom": 37.29, "magnetic_order": "none", "formation_energy_with_spin_orbit_eV_per_atom": -1.987, "band_gap_with_spin_orbit_eV": 1.52, "least_direct_gap_with_spin_orbit_eV": 2.3, "dimensions_of_bonding": 3, "is_polar": false, "nearest_neighbours_Å": {"Ca–Te": 3.23, "Ba–Te": 3.46}, "neighbours": {"Ba": "6 Te at 3.46 Å [BaTe₆ octahedron, angles 86 to 94°]", "Ca": "6 Te at 3.23 Å [CaTe₆ octahedron, angles 86 to 94°]", "Te": "3 Ca at 3.23 Å and 3 Ba at 3.46 Å"}, "lowest_mixture_of_other_formulas": [{"formula": "BaTe", "space_group": "Fm-3m", "share_of_atoms": 0.5, "formation_energy_eV_per_atom": -2.114, "structure_is_from": "the Materials Project"}, {"formula": "CaTe", "space_group": "Fm-3m", "share_of_atoms": 0.5, "formation_energy_eV_per_atom": -1.927, "structure_is_from": "the Materials Project"}], "energy_above_that_mixture_meV_per_atom": 25}, "structure": {"cell": {"a": 4.718, "c": 23.214}, "sites": [["Ba", "3a", 0, 0, 0], ["Ca", "3b", 0, 0, 0.5], ["Te", "6c", 0, 0, 0.2415]], "relaxed_in": "r²SCAN+rVV10", "before_relaxation": {"source": "a calculated one from the Alexandria database", "space_group": "R-3m", "cell": {"a": 4.764, "c": 23.397}, "sites": [["Ba", "3a", 0, 0, 0], ["Ca", "3b", 0, 0, 0.5], ["Te", "6c", 0, 0, 0.2413]]}}, "notes_on_the_results": {"notes": ["Through its 6 Te, Ba shares edges with 6 Ba and 6 Ca, and corners with 6 Ca. Through its 6 Te, Ca shares edges with 6 Ba and 6 Ca, and corners with 6 Ba.", "The relaxed crystal is itself among the listed phases, one from Alexandria.", "No moments survive from a start with parallel spins.", "The band gap is indirect, from Γ to the zone-boundary point k = (0, 0.5, 1). The least direct gap lies at the zone-boundary point k = (0, 0.5, 1). Here k is in the reciprocal axes of the conventional cell."]}, "run_times": {"relaxation_and_ground_state": ["The learned potential PET-MAD, first guess at the structure, which DFT may not use (4 atoms): 22 s on 4 vCPUs (AMD EPYC).", "r²SCAN+rVV10 single point, 2 runs (4 atoms): 5 s (49 k-points) and 8 s (64 k-points, spin-polarised) on 4 vCPUs (AMD EPYC).", "r²SCAN+rVV10 relaxation, 2 runs (4 atoms): 9 s (64 k-points, 5 steps) and 11 s (256 k-points, 2 steps) on 4 vCPUs (AMD EPYC).", "r²SCAN+rVV10 single point with band energies, 2 runs (4 atoms, 64 k-points): 6 s (bands at 9 k-points) and 9 s (bands at 48 k-points) on 4 vCPUs (AMD EPYC).", "r²SCAN+rVV10+SOC single point with band energies (4 atoms, 49 k-points, bands at 10 k-points): 9 s on 4 vCPUs (AMD EPYC).", "r²SCAN+rVV10+SOC single point with band energies (4 atoms, 49 k-points, with a search for the band edges over many further k-points): 11 s on 16 vCPUs (AMD EPYC).", "Together these used 8.2 vCPU-minutes."]}}